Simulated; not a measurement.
{"formula": "Co2Ni3Ir", "space_group": "Cmmm", "property": "orbital make-up of the electronic states", "method": {"name": "r²SCAN, with Löwdin's projections of the states", "program": "our DFT code", "known_error": "In our tests on 61 crystals, our DFT code and VASP agreed within 0.05 eV on a centre and 1 point on a share nine times in ten, but another choice of orbitals often changes a share by 10 to 60% of itself, and typically moves a centre by 0.1 eV, or by 0.3 for an early metal's d and 0.7 for a metal's p."}, "notes": ["Our DFT code projects the states on free atoms' orbitals, made orthogonal by Löwdin's method, and our own script averages over energy, so counts and shares are approximate.", "A shell's centre is the mean energy of the middle 80% of its filled states, over all its element's atoms, and its marks are the means around their 10% and 90% points. Its count includes its share of the bonds, so a formally empty shell has one too.", "Energies are from the Fermi level, and states are counted down to −12 eV. A shell may have gaps between its marks, so its centre is a mean and needn't be a level. Weight in a distant band can pull a mark far out, and the centre too.", "Densities of states are of both spins, and are converged to about 5%, except beside narrow peaks and in dips. Those at the Fermi level are averaged over about 0.1 eV, so beside a steep edge they take in its tail.", "The rest of the states lies in shells that aren't named, such as most elements' outer s, or in no orbital, as between the atoms. Most metals' empty p shells aren't projected on, so their neighbours' counts and shares take in part of that weight.", "These states are calculated without spin–orbit coupling, which would split Ir 5d.", "The remaining notes are on the crystal's structure and ground state.", "r²SCAN puts the magnetic metals Cr, Fe and Co too low in energy beside many of their compounds, so one that has been made can seem unstable, most of all where that element is among its competing phases.", "The magnetic orders were compared without spin–orbit coupling, which is strong on Ir, and can change which is lowest.", "r²SCAN can give a metal moments that are too large, or that the real one lacks, and can choose the wrong order."], "structure": {"cell": {"a": 3.577, "b": 10.409, "c": 3.678}, "sites": [["Co", "4i", 0, 0.3299, 0], ["Ni", "2c", 0.5, 0, 0.5], ["Ni", "4j", 0, 0.1695, 0.5], ["Ir", "2a", 0, 0, 0]], "relaxed_in": "r²SCAN", "starting_structure": "a calculated one from the Alexandria database"}, "values": {"filled_shells": {"Co 3d": {"electrons_per_atom": 7.7, "centre_eV": -3.03, "lower_mark_eV": -5.2, "upper_mark_eV": -0.8}, "Ni 3d": {"electrons_per_atom": 8.8, "centre_eV": -2.37, "lower_mark_eV": -4.5, "upper_mark_eV": -0.9}, "Ir 5d": {"electrons_per_atom": 8.1, "centre_eV": -3.6, "lower_mark_eV": -5.8, "upper_mark_eV": -0.8}}, "states_at_the_fermi_level_per_eV_per_atom": 0.58, "mean_states_per_eV_per_atom_in_ranges_from_the_fermi_level": {"−1.5 to 0 eV": 1.37, "−0.3 to 0 eV": 0.67, "0 to 0.3 eV": 0.69, "0 to 1.5 eV": 0.93}, "shares_at_the_fermi_level_percent": {"Ni 3d": 39, "Co 3d": 29, "Ir 5d": 17, "the rest": 15}, "states_at_the_fermi_level_per_eV_per_atom_of_its_element": {"Co 3d": 0.51, "Ni 3d": 0.45, "Ir 5d": 0.6}}, "ground_state": {"method": "r²SCAN", "program": "our DFT code", "energy_above_hull_meV_per_atom": 15, "magnetic_order": "ferromagnetic"}, "notes_on_the_results": {"notes": ["Within 1.5 eV of the Fermi level the density of states, per eV and atom and averaged over about 0.1 eV, is highest (2.00) at the lower end of that range. Within 1.5 eV of the Fermi level it is lowest (0.39) at the upper end of that range."]}, "run_times": {"this_property": ["Our DFT code, r²SCAN single point with density of states (6 atoms, 1,210 k-points, 6,498-point k-mesh for the density of states, spin-polarised): 1.8 min on 16 vCPUs (Intel Xeon)."]}}